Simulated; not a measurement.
{"formula": "La2Pt4GeP3", "space_group": "P-4m2", "property": "electric field gradients and quadrupole couplings", "method": {"name": "r²SCAN", "program": "dft", "known_error": "In our tests on 74 crystals, 83 quadrupole couplings of various elements lay typically 10% from the measured ones, and within 25% four times in five, though small ones can be far off."}, "notes": ["The gradients are for atoms at rest. Vzz is the tensor's principal value of largest size. A coupling is the size of eQVzz/h, for the isotope's tabulated quadrupole moment Q (Stone, IAEA, INDC(NDS)-0833, 2021). A site's number counts its element's sites in the structure's order.", "Spin–orbit coupling is left out, which can move the gradients at and beside Pt. In our tests it moved some heavy elements' by next to nothing, and Bi's in Bi₂Se₃ by over half."], "caution": "Some of these results are doubtful; see the notes after them.", "values": {"sites": {"La": {"Vzz_1e21_V_per_m2": -1.96, "asymmetry": 0.38, "Vzz_axis": "at right angles to c", "isotope": "139La", "quadrupole_coupling_size_MHz": 9.74, "highest_NQR_line_MHz": 2.06}, "Pt1": {"Vzz_1e21_V_per_m2": null}, "Pt2": {"Vzz_1e21_V_per_m2": null}, "Pt3": {"Vzz_1e21_V_per_m2": null}, "Ge": {"Vzz_1e21_V_per_m2": -9.19, "asymmetry": 0.0, "isotope": "73Ge", "quadrupole_coupling_size_MHz": 43.6, "highest_NQR_line_MHz": 7.26}, "P1": {"Vzz_1e21_V_per_m2": -3.03, "asymmetry": 0.0}, "P2": {"Vzz_1e21_V_per_m2": 0.92, "asymmetry": 0.66}}}, "structure": {"cell": {"a": 4.332, "c": 9.774}, "sites": [["La", "2g", 0, 0.5, 0.2485], ["Pt", "1a", 0, 0, 0], ["Pt", "1b", 0.5, 0.5, 0], ["Pt", "2g", 0, 0.5, 0.6241], ["Ge", "1c", 0.5, 0.5, 0.5], ["P", "1d", 0, 0, 0.5], ["P", "2g", 0, 0.5, 0.8695]], "relaxed_in": "r²SCAN", "starting_structure": "a calculated one from the Alexandria database"}, "ground_state": {"method": "r²SCAN", "program": "dft", "energy_above_hull_meV_per_atom": 93, "magnetic_order": "none"}, "notes_on_the_results": {"notes": ["In 10²¹ V/m², Vzz comes out as −8.32 (asymmetry 0.00) at Pt1, −8.03 (asymmetry 0.00) at Pt2 and +8.36 (asymmetry 0.63) at Pt3. That isn't given as a value, since it's what is left of large parts that cancel, on which our codes have disagreed.", "At Ge, P1 and P2, a coarser mesh of k-points may change the gradient by up to a quarter, or by 0.04 × 10²¹ V/m² where it is small."]}, "run_times": {"this_property": ["r²SCAN single point with electric field gradients (10 atoms, 2,250 k-points): 23 s on 16 vCPUs (AMD EPYC).", "r²SCAN single point with electric field gradients (10 atoms, 1,024 k-points): 52 s on 4 vCPUs (AMD EPYC).", "Together these used 9.6 vCPU-minutes."]}}